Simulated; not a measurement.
{"formula": "Sc3MnPt4", "space_group": "P4/mmm", "property": "electric field gradients and quadrupole couplings", "method": {"name": "r²SCAN", "program": "dft", "known_error": "In our tests on 74 crystals, none a known magnet or with a U, 83 quadrupole couplings lay typically 10% from the measured ones, but small ones can be far off, and in four salts with nearly degenerate d orbitals Fe's Mössbauer splittings were mostly 1.6 to 3 times too large."}, "notes": ["Spin–orbit coupling is left out, which can move the gradients at and beside Pt. In our tests it moved some heavy elements' by next to nothing, and Bi's in Bi₂Se₃ by over half.", "The gradients are those of the magnetic state, whose order, uneven filling of the orbitals or slight distortion can give a site a gradient or an asymmetry that the structure's symmetry forbids.", "The remaining notes are on the crystal's structure and ground state.", "r²SCAN can give a metal moments that are too large, or that the real one lacks, and can choose the wrong order."], "caution": "Some of these results are doubtful; see the notes after them.", "values": {"sites": null}, "structure": {"cell": {"a": 3.291, "c": 12.588}, "sites": [["Sc", "1a", 0, 0, 0], ["Sc", "2g", 0, 0, 0.2601], ["Mn", "1b", 0, 0, 0.5], ["Pt", "2h", 0.5, 0.5, 0.1296], ["Pt", "2h", 0.5, 0.5, 0.3842]], "relaxed_in": "r²SCAN", "starting_structure": "a calculated one from the Alexandria database"}, "ground_state": {"method": "r²SCAN", "program": "dft", "energy_above_hull_meV_per_atom": 30, "magnetic_order": "antiferromagnetic"}, "notes_on_the_results": {"notes": ["The gradients are for atoms at rest. Vzz is the tensor's principal value of largest size, in 10²¹ V/m², and η its asymmetry. A site's number counts its element's sites in the structure's order. None is given as a value, since a gradient at Pt didn't settle.", "The gradient at Pt1 didn't settle, since its Vzz of about +1.63 changes by 0.92 on a coarser mesh of k-points.", "The gradient at Pt2 didn't settle, since its Vzz of about −4.98 changes by 1.51 on a coarser mesh of k-points.", "Vzz at other sites: Sc1 −0.15 to −0.13 (with η = 0.81, so of unsure sign), Sc2 +0.33 (with η = 0.82, so of unsure sign), Mn −0.66. Vzz at Sc is unsure, since it changes much with the k-points.", "At another element's site that isn't called unsure, a coarser mesh of k-points may change the gradient by up to a quarter, or by 0.04 × 10²¹ V/m² where it is small.", "The remaining notes are on the crystal's structure and ground state.", "In its magnetic order, a distortion strains the crystal by up to 1.0%, which is averaged out in the structure that is given."]}, "run_times": {"this_property": ["r²SCAN single point with electric field gradients, 2 runs (32 atoms, spin-polarised, 800 eV cutoff): 1.9 min (98 k-points) and 5.0 min (208 k-points) on 16 vCPUs (AMD EPYC)."]}}